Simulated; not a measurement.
{"formula": "FrUF6", "space_group": "R-3", "property": "band gap", "method": {"name": "HSE06, without phonons or spin–orbit coupling", "program": "dft", "known_error": "We have no test on such magnets, and in our tests on four magnetic dioxides of actinides HSE06 missed the measured gap by 0.3 eV on average."}, "notes": ["Spin–orbit coupling, which is left out, splits a partly filled f shell, and may change this gap markedly.", "Coordinates of k are in the reciprocal axes of the conventional cell.", "The remaining notes are on the crystal's structure and ground state.", "Rough estimates, from structures that learned potentials relaxed, put some other structures of this formula higher, and DFT didn't calculate them.", "Nearly all the compounds of Fr from which the hull is built are copies of like elements' compounds, so a missing competing phase is likelier than usual.", "The ground state's moments on uranium are the spins alone, without the orbital moments that spin–orbit coupling brings. The real moments on uranium, and their order, may be quite different, or they may vanish.", "r²SCAN+U can choose the wrong magnetic order, or give one to a crystal that really has none."], "caution": "The crystal's structure or ground state is in some doubt; see the notes after the results.", "structure": {"cell": {"a": 8.142, "c": 8.466}, "sites": [["Fr", "3a", 0, 0, 0], ["U", "3b", 0, 0, 0.5], ["F", "18f", 0.0446, 0.2238, 0.6468]], "relaxed_in": "r²SCAN+U (U = 1 eV on uranium)", "starting_structure": "a guess, made by putting other elements into another crystal's structure, with its cell estimated from like compounds, by learned potentials and a fit to DFT's volumes"}, "values": {"band_gap_eV": 4.34, "gap_type": "direct", "valence_top_at": "Γ", "conduction_bottom_at": "Γ", "least_direct_gap_eV": 4.34, "band_gap_with_spin_orbit_eV": null, "sizes_of_the_largest_moments_within_atomic_spheres_μB": {"U": 0.86}}, "ground_state": {"method": "r²SCAN+U", "program": "dft", "energy_above_hull_meV_per_atom": 0, "band_gap_eV": 3.03, "band_gap_with_spin_orbit_eV": 2.72, "magnetic_order": "ferromagnetic", "kind_of_order_is_decided_in_this_method": false}, "notes_on_the_results": {"notes": ["Both edges belong to the majority spin.", "The conduction bands are as low at the zone-boundary point k = (0.5, 0, 0.5), to within 0.01 eV.", "HSE06 with spin–orbit coupling isn't set up here for magnets. The change that the coupling makes in r²SCAN+U would leave a gap of 4.02 eV, but what it does to this partly filled shell there needn't hold in HSE06.", "The remaining notes are on the crystal's structure and ground state.", "The magnetic order is undecided, since the lowest states are too close to rank with confidence."]}, "run_times": {"this_property": ["HSE06 single point with band energies, 2 runs (8 atoms, 54 k-points, bands at 3 k-points, spin-polarised): 74 s to 1.9 min each on 16 vCPUs.", "PBEsol+U single point, 2 runs (8 atoms, 3×3×3 k-mesh, spin-polarised): 3 s each on 4 vCPUs (AMD EPYC).", "PBEsol+U search for the lowest filling of the orbitals (8 atoms, 3×3×3 k-mesh, spin-polarised, light settings): 35 s on 4 vCPUs (AMD EPYC).", "Together these used 52 vCPU-minutes."]}}